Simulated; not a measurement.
{"series": "addition to dangling bonds, as the site's atoms change (reaction: SiH₂(g) → SiH₂*; crystal: Si; face: (001)-2×1; cover of the other sites: none; site: the two atoms of one dimer)", "what_changes": "the site's atoms", "about": "These values are gathered from the members' own records, and the series may have further members that aren't given here. A pair of members is compared in the methods that have both. The methods disagree on it if two put it in opposite orders, each by more than any stated margin, and it's otherwise too close to tell if one is within that margin. Signs are counted likewise. A percentage is null where the mean size is within the margin. Agreement between methods doesn't show that they're right.", "quantities": [{"quantity": "the largest rise on the whole way from the reactants to the products, any desorption included, in eV", "methods_and_checks": ["Plane-wave PAW DFT on slabs in the DFT code, with no zero-point terms. A learned potential proposed the structures, r²SCAN+rVV10 converged them, and any other method is a single point on those. This sort of step missed our check against measurements. Against the measured activation energy of acetylene's sticking on Si(001), with zero-point terms added and the lowest of our mechanisms, r²SCAN+rVV10 was 0.50 eV too low (311% of its size). On the same structures the error was 0.48 eV (302%) in HSE06-D3(BJ), 0.41 eV (255%) in rev-vdW-DF2, 0.01 eV (6%) in RPBE. An apparent activation energy of sticking is only a rough measure of the saddle's energy from the gas. RPBE has no dispersion term, so can put a state that dispersion binds, as it does a large adsorbed molecule, far too high. The methods' agreement is therefore also counted without it."], "members": [{"member": "at the two atoms of one dimer (bare Ge and bare Ge)", "note": "No saddle was found. Its own record lists a doubt.", "r²SCAN+rVV10": 0.0}, {"member": "at the two atoms of one dimer (bare Si and bare Si)", "note": "No saddle was found. Its own record lists a doubt.", "r²SCAN+rVV10": 0.0}]}, {"quantity": "the reaction energy, in eV", "methods_and_checks": ["Plane-wave PAW DFT on slabs in the DFT code, with no zero-point terms. A learned potential proposed the structures, r²SCAN+rVV10 converged them, and any other method is a single point on those. This sort of step missed our check against measurements. Against the measured activation energy of acetylene's sticking on Si(001), with zero-point terms added and the lowest of our mechanisms, r²SCAN+rVV10 was 0.50 eV too low (311% of its size). On the same structures the error was 0.48 eV (302%) in HSE06-D3(BJ), 0.41 eV (255%) in rev-vdW-DF2, 0.01 eV (6%) in RPBE. An apparent activation energy of sticking is only a rough measure of the saddle's energy from the gas. RPBE has no dispersion term, so can put a state that dispersion binds, as it does a large adsorbed molecule, far too high. The methods' agreement is therefore also counted without it."], "members": [{"member": "at the two atoms of one dimer (bare Ge and bare Ge)", "note": "Its own record lists a doubt.", "r²SCAN+rVV10": -3.27, "HSE06-D3(BJ)": -3.2, "rev-vdW-DF2": -2.79, "RPBE": -2.42}, {"member": "at the two atoms of one dimer (bare Si and bare Si)", "note": "Its own record lists a doubt.", "r²SCAN+rVV10": -3.72, "HSE06-D3(BJ)": -3.66, "rev-vdW-DF2": -3.29, "RPBE": -2.97}], "agreement": {"margin": 0.03, "all methods but RPBE": {"on_each_member's_sign": {"agree": 2, "disagree": 0}, "on_each_pair's_order": {"agree": 1, "disagree": 0}}, "all methods": {"on_each_member's_sign": {"agree": 2, "disagree": 0}, "on_each_pair's_order": {"agree": 1, "disagree": 0}}, "HSE06-D3(BJ) against r²SCAN+rVV10": {"on_each_member's_sign": {"agree": 2, "disagree": 0}, "on_each_pair's_order": {"agree": 1, "disagree": 0}, "mean_difference": 0.065, "mean_absolute_difference_as_percent_of_the_mean_size": 1.9, "mean_absolute_difference_in_changes_between_members_as_percent_of_their_mean_size": 2.2}, "rev-vdW-DF2 against r²SCAN+rVV10": {"on_each_member's_sign": {"agree": 2, "disagree": 0}, "on_each_pair's_order": {"agree": 1, "disagree": 0}, "mean_difference": 0.455, "mean_absolute_difference_as_percent_of_the_mean_size": 13.0, "mean_absolute_difference_in_changes_between_members_as_percent_of_their_mean_size": 11.1}, "RPBE against r²SCAN+rVV10": {"on_each_member's_sign": {"agree": 2, "disagree": 0}, "on_each_pair's_order": {"agree": 1, "disagree": 0}, "mean_difference": 0.8, "mean_absolute_difference_as_percent_of_the_mean_size": 22.9, "mean_absolute_difference_in_changes_between_members_as_percent_of_their_mean_size": 22.2}}}]}